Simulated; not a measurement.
{"formula": "MgSc2Se3", "space_group": "Immm", "property": "optical response and colour of a metal", "method": {"name": "r²SCAN", "program": "dft", "known_error": "In our tests on 21 metals, its reflectance near 633 nm missed the measured one by 4 percentage points in the median, but by 19 to 28 in copper, TiN and AuAl₂, and in an earlier test by 38 in VN."}, "notes": ["The spectrum is that of independent particles, without local fields or spin–orbit coupling. The free electrons' damping isn't calculated, but taken as 0.1 eV. The transitions between bands are smeared by 0.1 eV, and their lifetimes, which would smooth peaks and dips, are left out.", "A reflectance is a flat surface's at normal incidence, and the colour is that of its mirror reflection in daylight. They and ε are means over polarisations. The film is free-standing and has that mean ε, and the sunlight is AM1.5G. The sphere is far smaller than the wavelength, and a value for a range is a mean over photon energy. The dip is the lowest clear local minimum from 390 to 750 nm, and its place is only rough.", "The lowest plasmon is taken as the first energy at which ε₁ rises through zero with an ε₂ under 2, or under 5 if that zero is sharp. The strongest peak of energy loss can lie far higher."], "values": {"unscreened_plasma_energy_of_free_electrons_eV": 3.88, "least_unscreened_plasma_energy_over_polarisations_eV": 2.32, "polarisation_of_plasmon_and_onset": "along b", "lowest_plasmon_eV": 2.09, "interband_onset_eV": null, "width_of_clear_window_above_plasmon_eV": 1.0, "reflectance_percent": {"450 nm": 12, "550 nm": 5, "633 nm": 37, "650 nm": 42}, "permittivity_at_633_nm": {"ε1": -1.2, "ε2": 2.1}, "dip_in_reflectance": {"wavelength_nm": 530, "reflectance_percent": 5}, "interband_ε2": {"0.5 eV": 13, "0.75 eV": 12, "1 eV": 12, "1.25 eV": 11, "1.5 eV": 4.8, "2 eV": 1.7, "3 eV": 0.73, "5 eV": 7.1}, "plasmonic_quality_−ε1/ε2_at_633_nm": 0.55, "colour_CIELAB": {"L*": 41, "a*": 42, "b*": 1, "C*": 42}, "sunlight_absorbed_by_an_opaque_piece_percent": 55, "daylight_through_a_10_nm_film_percent": 87, "width_of_hyperbolic_range_eV": 0.0, "absorption_of_a_small_sphere_in_water_um2_per_um3": {"400 to 700 nm": 16, "700 to 1350 nm": 21}, "mean_interband_ε2_from_800_to_2500_nm": 11}, "structure": {"cell": {"a": 3.823, "b": 5.456, "c": 11.754}, "sites": [["Mg", "2a", 0, 0, 0], ["Sc", "4i", 0, 0, 0.3312], ["Se", "2d", 0.5, 0, 0.5], ["Se", "4j", 0.5, 0, 0.1611]], "relaxed_in": "r²SCAN", "starting_structure": "a calculated one from the Alexandria database"}, "ground_state": {"method": "r²SCAN", "program": "dft", "energy_above_hull_meV_per_atom": 82, "magnetic_order": "none"}, "notes_on_the_results": {"notes": ["The free electrons' plasma energy is 3.88 eV (4.2 along a, 4.8 along b and 2.3 along c). The plasmon is given for light polarised along b, where the crystal conducts best. With the transitions between bands, the lowest plasmon lies at 2.09 eV, where that polarisation's ε₁ rises through zero and ε₂, with the free electrons' part, is 1.2. By axis, the lowest plasmons are: 2.09 eV along a, 2.09 eV along b and 2.10 eV (a zero at 0.41 eV is too damped) along c.", "Up to 8 eV, the mean ε₂ of the transitions between bands has a local peak of 10 at 5.9 eV. For light polarised along b, the ε₂ of the transitions between bands is already over 1 at 0.3 eV, the lowest energy that is looked at, so no onset is given. But it falls under 1 higher up. Counting only energies below 5 eV, it stays there longest from 2.07 eV, and that stretch ends at 3.10 eV. It stays under 1 from the plasmon up to 3.10 eV, which is a clear window of 1.00 eV.", "At 633 nm, depending on the polarisation, it reflects 34% along a, 40% along b and 38% along c, a contrast of 7 points by the unrounded values.", "Between 0.5 and 5 eV, a small sphere of it in water absorbs with its most prominent peak at 1.79 eV, where its cross-section for each volume is 57 μm² per μm³ and ε is −2.6 + 2.3i for the polarisation that absorbs most. The sphere's plasmon needs ε₁ near −3.5 and a small ε₂.", "From 6.87 eV to 7.38 eV, ε₁ is negative for one polarisation and positive for another, and that is the widest of several such stretches. But to count as hyperbolic it has to be larger in size than ε₂ in both, and no such range is 0.05 eV wide. Within that stretch it comes nearest at 7.00 eV, where ε is −0.50 + 8.4i along a, 1.4 + 8.3i along b and −1.8 + 9.4i along c."]}, "run_times": {"this_property": ["r²SCAN single point with independent-particle optics (6 atoms, 480 k-points, 240-point k-mesh for the optics, 88 bands, k·p interpolation between the k-points): 36 s on 4 vCPUs (AMD EPYC)."]}}